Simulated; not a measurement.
{"formula": "Ga6Al5", "space_group": "C2/m", "property": "relaxed structure and formation energy", "method": {"name": "r²SCAN", "program": "dft", "known_error": "On alloys and other crystals with few anions or none in our tests, it missed measured formation enthalpies by 0.05 eV per atom and volumes by 1.5% on average. Its competing phases and elements may have used any of our builds. Put on one zero, their energies agreed within 0.13 meV per atom in nine of ten, but about one magnetic run in fifty ended in another state."}, "notes": ["A learned potential took the relaxation's first steps, and DFT finished it. No distortion of lower symmetry was looked for, except any that an order of spins or orbitals brings, so the crystal may be unstable against one.", "The hull is built from a list of measured and predicted phases of these elements, in the same method. Most of those were relaxed by a learned potential and then loosely by DFT, which in a few left the potential's cell as it was.", "The states at the Fermi level are averaged over about 0.1 eV.", "A label such as Ga1 counts that element's sites, in the structure's order.", "The formation energy is relative to α-Ga and fcc Al."], "values": {"formation_energy_eV_per_atom": 0.1, "energy_above_hull_meV_per_atom": 100, "cohesive_energy_eV_per_atom": 3.08, "band_gap_eV": 0.0, "states_at_fermi_level_per_eV_per_atom": 0.36, "unenhanced_sommerfeld_coefficient_mJ_per_K2_per_mol_of_atoms": 0.84, "density_g_per_cm3": 4.76, "volume_Å3_per_atom": 17.53, "magnetic_order": "none", "dimensions_of_bonding": 3, "is_polar": false, "nearest_neighbours_Å": {"Ga–Al": 2.69}, "neighbours": {"Ga1": "5 Al (2 at 2.72, 1 at 2.80 and 2 at 2.82 Å) and 4 Ga (2 at 2.77 and 2 at 2.95 Å)", "Ga2": "5 Al at 2.69 to 2.84 Å and 4 Ga (2 at 2.77, 1 at 2.95 and 1 at 3.03 Å)", "Al1": "6 Ga at 2.80 Å and 6 Al (2 at 2.85 and 4 at 2.89 Å) [cuboctahedron]", "Al2": "6 Ga (2 at 2.69, 2 at 2.72 and 2 at 2.84 Å) and 3 Al (1 at 2.85 and 2 at 2.86 Å)", "Al3": "6 Ga (2 at 2.72, 2 at 2.73 and 2 at 2.82 Å) and 5 Al (2 at 2.86, 2 at 2.89 and 1 at 2.92 Å)"}, "lowest_mixture_of_other_formulas": [{"formula": "Ga", "share_of_atoms": 0.545}, {"formula": "Al", "share_of_atoms": 0.455}], "energy_above_that_mixture_meV_per_atom": 100}, "structure": {"cell": {"a": 8.122, "b": 9.825, "c": 4.998, "beta": 104.73}, "sites": [["Ga", "4i", 0.2881, 0, 0.788], ["Ga", "8j", 0.2145, 0.359, 0.6925], ["Al", "2a", 0, 0, 0], ["Al", "4g", 0, 0.2905, 0], ["Al", "4h", 0, 0.1486, 0.5]], "relaxed_in": "r²SCAN", "before_relaxation": {"source": "a calculated one from the Alexandria database", "space_group": "C2/m", "cell": {"a": 8.032, "b": 10.938, "c": 4.83, "beta": 111.67}, "sites": [["Ga", "4i", 0.313, 0, 0.8312], ["Ga", "8j", 0.1927, 0.3603, 0.6593], ["Al", "2a", 0, 0, 0], ["Al", "4g", 0, 0.2745, 0], ["Al", "4h", 0, 0.1348, 0.5]]}}, "notes_on_the_results": {"notes": ["Without a learned potential's first steps, DFT ends in a similar structure, which isn't clearly lower.", "Another structure of this formula, one from Alexandria in space group C2/m too, with much the same sites but 2% smaller in volume, lies 6 meV per atom above the crystal.", "No moments survive from a start with parallel spins."]}, "run_times": {"relaxation_and_ground_state": ["The learned potential PET-MAD, first guess at the structure, which DFT may not use (11 atoms): 16 s on 4 vCPUs (AMD EPYC).", "r²SCAN single point, 4 runs (11 atoms): from 10 s (200 k-points, light settings) to 12 s (45 k-points, spin-polarised) on 4 vCPUs (AMD EPYC), summing to 44 s.", "r²SCAN single point, 4 runs (11 atoms): from 8 s (200 k-points, spin-polarised, light settings) to 12 s (490 k-points) on 16 vCPUs (AMD EPYC), summing to 38 s.", "r²SCAN relaxation, 5 runs (11 atoms): from 4 s (80 k-points, 5 steps) to 31 s (490 k-points, 9 steps) on 16 vCPUs (AMD EPYC), summing to 84 s.", "r²SCAN single point with band energies (11 atoms, 256 k-points, bands at 363 k-points): 13 s on 16 vCPUs (AMD EPYC).", "Together these used 40 vCPU-minutes."]}}